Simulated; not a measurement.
{"formula": "CoNiSi4", "space_group": "P4/mmm", "property": "dilute substitutional solute", "of": {"solute": "Mn"}, "method": {"name": "r²SCAN supercell, relaxed in a fixed cell and corrected for its strain", "program": "dft", "known_error": "In pure non-magnetic metals, plain r²SCAN missed 22 measured heats of solution by 0.13 eV on average and up to 0.5, 32 changes of volume by 0.6 Å³ and up to 3.8, with transition metals' the worst, and 18 bindings with a vacancy by 0.07 eV and up to 0.2, and all three heats at saturation were 0.3 to 0.7 eV too high; no compound was checked."}, "notes": ["One atom of Mn took the place of one of Co or Ni or Si in a supercell of 60 atoms that repeats every 10.0 Å, and the atoms were relaxed in the fixed cell. Each of three unlike sites was calculated.", "No site between the atoms was calculated. Each relaxation kept its starting symmetry, so a lower form with less would have been missed. Zero-point motion and the entropy of vibrations are left out."], "values": {"replaces": "Co", "heat_of_solution_from_its_element_eV": -0.11, "chemical_potential_of_the_replaced_atom_for_that_heat_from_its_element_eV": -1.49, "heat_of_solution_at_saturation_eV": 0.62, "change_of_volume_Å3_per_solute_atom": 4.4, "solute_moment_μB": 1.5}, "structure": {"cell": {"a": 3.773, "c": 5.33}, "sites": [["Co", "1a", 0, 0, 0], ["Ni", "1d", 0.5, 0.5, 0.5], ["Si", "4i", 0, 0.5, 0.2458]], "relaxed_in": "r²SCAN", "starting_structure": "an ordered model of a disordered alloy, made by putting other elements into a structure from the Materials Project or the Crystallography Open Database and relaxing it with the learned potential PET-OMat"}, "ground_state": {"method": "r²SCAN", "program": "dft", "energy_above_hull_meV_per_atom": 0, "magnetic_order": "none"}, "notes_on_the_results": {"notes": ["Its heat of solution on Co is −0.11 eV, counted from antiferromagnetic δ-Mn (space group Im-3m, lower in r²SCAN than its usual form), so dissolving it gives off heat. That is for the growth of the host that favours the solute most, with a chemical potential, counted from the element at 0 K, of −1.49 eV for Co, in equilibrium with elemental Si and solid NiSi₂ from the Materials Project. It would be 0.10 eV on Ni and 0.35 eV on Si, in the growth that favours each. So those differences aren't site preferences. In a growth in which the host is poorest in Co, the Mn prefers the site of Co to that of Ni by 0.45 eV. In a growth in which the host is poorest in Ni, the Mn prefers the site of Ni to that of Co by 0.03 eV. In a growth in which the host is poorest in Si, the Mn prefers the site of Si to that of Co by 0.39 eV. At saturation the heat on Co is 0.62 eV, with chemical potentials, counted from the elements at 0 K, of −0.71 eV for Mn and −1.47 eV for Co, in equilibrium with elemental Si, solid Mn₄Si₇ from our own calculations and solid MnNi₄Si₁₀ from our own calculations. That heat depends on how stable solid Mn₄Si₇ and solid MnNi₄Si₁₀ really are, for which only a predicted structure was used. The higher that is, the less dissolves.", "Relaxing moves the nearest atoms: 8 Si by 0.04 Å outwards on average. By the cell's stress and the host's bulk modulus, each atom of Mn would swell the crystal by 4.4 Å³, or 35% of a mean atom's volume. The Mn has a moment of 1.53 μB. A real solute's may fluctuate or be screened, which this calculation can't show, and its size and heat depend on it. The cell has a net moment of 1.62 μB, along the solute's."]}, "run_times": {"this_property": ["Choice of a supercell: 3 s on 16 vCPUs (AMD EPYC).", "r²SCAN single point, 3 runs (6 atoms, 1,920 k-points): 9 to 15 s each on 4 vCPUs (AMD EPYC), summing to 38 s.", "r²SCAN single point, 6 runs (60 atoms, spin-polarised): from 26 s (3×3×3 k-mesh) to 5.2 min (192 k-points) on 16 vCPUs (AMD EPYC), summing to 10 min.", "r²SCAN relaxation in a fixed cell, 9 runs (60 atoms, 3×3×3 k-mesh): from 13 s (4 steps) to 80 s (spin-polarised, 6 steps) on 16 vCPUs (AMD EPYC), summing to 5.5 min.", "Together these used 4.3 vCPU-hours.", "Its runs, timed or not, include those on the perfect crystal, but not any shared ones behind its elements' energies and its competing phases."]}}